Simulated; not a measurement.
{"material": "amorphous Al₇₄Si₁₉P₇ oxide", "family": "silicate glasses and oxynitrides", "design": {"base": "Al", "second": "P", "second_percent": 7, "third": "Si", "third_percent": 19, "fourth": null, "fourth_percent": 0, "nitrogen": 0}, "nominal_atomic_percent": {"Al": 27.77, "O": 62.48, "P": 2.63, "Si": 7.13}, "method": "One cell of this glass, which learned potentials quenched from the melt and DFT then relaxed. One cell's values scatter about the glass's. Springs kept the hot anions from pairing. So fast a quench leaves more disorder than a real glass has, and the composition may really crystallise or unmix. VASP then calculated the cells in r²SCAN+rVV10 at one k-point, without spin. A cell counts as relaxed if no force is over 0.15 eV/Å. A learned potential proposes how the ions follow a strain or a field, and directions in which it slides are pinned. That can leave one cell's modulus a fifth too high. The moduli are Voigt's averages, an upper bound. Neighbours are counted within 1.32 times the cation's usual distance to its three nearest anions, and their means are over the cations. The mean bond length averages each kind of bond's median. The formation energy is from the elements' crystals and molecules, whose runs had their own cutoff and k-meshes, with no correction. The electrons' responses are plain r²SCAN's. The spectrum is of independent electrons on a finer mesh, with the empty bands raised by HSE06's shift. Tauc's line is fitted where α is 30,000 to 200,000 per cm, and no gap is given where it ends well below the cells' lowest transitions. The index is at 633 nm, from ε∞ in a finite field, with that spectrum's dispersion.", "check_against_measurements": {"summary": "Against measurements on dense films and bulk glasses of oxides and oxynitrides, this method's mean error, and its root-mean-square error in a change, were: density 1% low and 5% (45 cases); Young's modulus 18% low and 21% (29 cases); index 1% high and 3% (34 cases); dielectric constant κ 3% low and 37% (76 cases); Tauc gap 13% low and 23% (31 cases, and 1 with no value). Over amorphous materials of all sorts, they were 1% high and 2% for 50 bond lengths, and 1% high and 13% for 53 coordination numbers. No formation energy or thermal conductivity was compared.", "properties": {"density": {"bar": "met", "least_change_taken_as_resolved": "12%"}, "Young's modulus": {"bar": "missed, with an error in a change of 21% (23% among films), against a bar of 11% and 64% for predicting no change", "least_change_taken_as_resolved": "26%"}, "refractive index": {"bar": "missed, with an error in a change of 4.1% among films, against a bar of 3.5% and 19% for predicting no change", "least_change_taken_as_resolved": "7%"}, "dielectric constant κ": {"bar": "missed, with an error in a change of 37% (45% among films), against a bar of 15% and 90% for predicting no change", "least_change_taken_as_resolved": "57%"}, "Tauc gap": {"bar": "missed, with an error in a change of 23%, against a bar of 9% and 39% for predicting no change", "least_change_taken_as_resolved": "26%"}, "mean bond length": {"bar": "missed, with an error in a change of 2.7% among films, against a bar of 2% and 22% for predicting no change", "least_change_taken_as_resolved": "4%"}, "mean coordination number": {"bar": "missed, with an error in a change of 13% (15% among films), against a bar of 10% and 69% for predicting no change", "least_change_taken_as_resolved": "17%"}}}, "atoms_in_the_cell": {"Al": 28, "O": 61, "P": 2, "Si": 7}, "density_g_per_cm3": 2.998, "youngs_modulus_gpa": 139.394, "mean_coordination": 4.568, "mean_bond_length_angstrom": 1.779, "formation_energy_ev_per_atom": -3.109, "static_dielectric_constant": 7.372, "refractive_index": 1.631, "tauc_gap_ev": 5.967, "bulk_modulus_gpa": 105.808, "shear_modulus_gpa": 54.433, "electronic_dielectric_constant": 2.625, "hse06_gap_between_levels_at_gamma_ev": 5.697, "failures": [], "structure_from_the_learned_potential": {"cubic_cell_side_angstrom": 10.342, "positions_angstrom": {"Al": [[7.803, 7.521, 3.366], [1.781, 1.178, 5.386], [2.788, 3.107, 0.043], [5.746, 2.975, 1.476], [5.222, 8.24, 2.664], [9.675, 0.051, 3.736], [8.032, 5.384, 6.01], [0.991, 5.797, 6.253], [4.053, 0.867, 10.075], [10.174, 3.489, 1.08], [9.695, 5.474, 3.636], [3.205, 7.324, 6.676], [2.799, 3.946, 7.315], [0.606, 8.229, 9.053], [8.437, 2.971, 3.803], [4.556, 1.541, 6.359], [4.056, 0.593, 3.134], [4.06, 5.188, 2.44], [9.334, 6.37, 0.681], [1.726, 1.106, 2.055], [2.101, 0.233, 8.447], [1.901, 5.527, 10.307], [10.338, 8.629, 2.015], [8.074, 8.393, 9.805], [6.107, 6.32, 0.573], [6.418, 0.036, 8.195], [5.865, 7.389, 7.752], [1.019, 8.953, 5.965]], "O": [[2.061, 7.266, 9.926], [5.693, 0.165, 10.159], [6.604, 8.62, 8.799], [9.265, 6.602, 2.357], [5.92, 5.788, 8.854], [6.803, 3.461, 9.078], [2.84, 4.789, 1.233], [3.34, 9.54, 9.437], [7.823, 9.651, 0.711], [3.897, 6.837, 3.05], [7.368, 7.063, 6.766], [9.567, 3.892, 2.721], [2.804, 5.611, 6.553], [4.485, 2.596, 0.287], [6.984, 1.675, 1.268], [2.962, 2.365, 6.319], [4.685, 0.176, 5.035], [8.994, 2.857, 0.021], [0.684, 9.91, 9.074], [8.953, 3.865, 5.359], [1.455, 7.836, 2.535], [0.923, 4.11, 6.878], [4.959, 2.149, 2.931], [2.353, 4.321, 9.115], [0.314, 0.064, 2.117], [5.528, 4.809, 1.351], [7.783, 6.656, 10.302], [2.115, 10.233, 6.719], [4.655, 7.504, 0.486], [0.191, 5.153, 0.346], [3.718, 9.139, 3.169], [9.214, 8.04, 8.463], [4.056, 7.323, 8.303], [9.065, 3.073, 7.782], [2.632, 1.67, 9.263], [8.978, 8.858, 3.191], [8.145, 6.102, 4.417], [6.865, 3.598, 3.369], [9.554, 6.05, 6.818], [5.665, 2.583, 5.53], [2.473, 1.352, 3.697], [4.882, 0.859, 7.924], [7.774, 1.003, 8.732], [1.356, 2.607, 1.14], [5.804, 9.982, 2.198], [3.286, 0.603, 1.404], [4.6, 3.849, 7.861], [6.317, 8.458, 4.183], [6.755, 9.855, 6.504], [4.884, 8.029, 6.263], [2.388, 7.935, 5.112], [6.732, 4.592, 6.847], [0.784, 10.091, 4.654], [9.971, 8.009, 0.343], [6.543, 7.206, 2.111], [8.576, 1.311, 3.841], [4.391, 4.407, 3.942], [0.237, 1.865, 5.846], [1.38, 7.643, 7.335], [0.738, 5.771, 4.553], [9.61, 8.559, 5.938]], "P": [[5.973, 4.385, 8.144], [6.635, 0.213, 1.032]], "Si": [[5.446, 3.221, 4.108], [3.582, 7.969, 9.706], [5.705, 9.271, 5.466], [2.701, 7.898, 3.501], [10.002, 3.159, 6.493], [8.214, 2.497, 9.02], [8.91, 7.576, 6.943]]}}, "structure_relaxed_by_dft": {"cubic_cell_side_angstrom": 10.33, "positions_angstrom": {"Al": [[7.783, 7.518, 3.366], [1.789, 1.177, 5.369], [2.788, 3.11, 0.042], [5.741, 2.971, 1.467], [5.209, 8.229, 2.65], [9.678, 0.042, 3.729], [8.017, 5.371, 5.999], [0.997, 5.783, 6.236], [4.056, 0.877, 10.029], [10.167, 3.483, 1.085], [9.688, 5.482, 3.624], [3.202, 7.316, 6.673], [2.792, 3.937, 7.311], [0.6, 8.23, 9.039], [8.438, 2.972, 3.8], [4.547, 1.536, 6.359], [4.053, 0.59, 3.114], [4.057, 5.175, 2.444], [9.317, 6.351, 0.674], [1.725, 1.096, 2.038], [2.082, 0.248, 8.431], [1.899, 5.529, 10.299], [10.305, 8.598, 2.015], [8.074, 8.379, 9.798], [6.096, 6.313, 0.575], [6.411, 0.031, 8.197], [5.857, 7.379, 7.747], [1.026, 8.946, 5.961]], "O": [[2.049, 7.268, 9.918], [5.682, 0.152, 10.142], [6.601, 8.606, 8.791], [9.26, 6.611, 2.349], [5.896, 5.773, 8.841], [6.788, 3.457, 9.077], [2.842, 4.785, 1.233], [3.321, 9.54, 9.422], [7.804, 9.63, 0.716], [3.892, 6.827, 3.044], [7.355, 7.045, 6.759], [9.556, 3.901, 2.718], [2.804, 5.603, 6.553], [4.483, 2.596, 0.277], [6.968, 1.664, 1.268], [2.962, 2.369, 6.307], [4.664, 0.176, 5.035], [8.974, 2.862, 0.038], [0.66, 9.914, 9.045], [8.944, 3.856, 5.355], [1.444, 7.82, 2.526], [0.922, 4.105, 6.876], [4.958, 2.144, 2.927], [2.356, 4.331, 9.103], [0.317, 0.047, 2.108], [5.522, 4.802, 1.353], [7.765, 6.633, 10.286], [2.127, 10.224, 6.707], [4.649, 7.508, 0.496], [0.194, 5.143, 0.35], [3.706, 9.129, 3.164], [9.2, 8.017, 8.449], [4.052, 7.327, 8.299], [9.05, 3.075, 7.782], [2.622, 1.685, 9.234], [8.957, 8.85, 3.198], [8.138, 6.097, 4.408], [6.867, 3.593, 3.363], [9.548, 6.041, 6.791], [5.672, 2.562, 5.531], [2.468, 1.357, 3.679], [4.875, 0.861, 7.931], [7.766, 0.997, 8.732], [1.355, 2.601, 1.133], [5.784, 9.97, 2.198], [3.286, 0.605, 1.385], [4.594, 3.831, 7.851], [6.3, 8.444, 4.177], [6.741, 9.845, 6.502], [4.877, 8.014, 6.258], [2.386, 7.918, 5.111], [6.729, 4.574, 6.843], [0.801, 10.073, 4.642], [9.938, 8.003, 0.337], [6.538, 7.196, 2.108], [8.601, 1.318, 3.834], [4.4, 4.403, 3.948], [0.248, 1.853, 5.854], [1.383, 7.645, 7.334], [0.751, 5.766, 4.534], [9.607, 8.556, 5.931]], "P": [[5.962, 4.373, 8.134], [6.618, 0.205, 1.029]], "Si": [[5.453, 3.209, 4.11], [3.571, 7.972, 9.701], [5.689, 9.26, 5.461], [2.692, 7.885, 3.496], [9.989, 3.15, 6.492], [8.201, 2.494, 9.021], [8.898, 7.566, 6.927]]}}, "run_times": ["melt and quench on the learned potential PET-MAD-S 1.6 (with VASP's single points, to correct its pressure), 6 runs (98 to 99 atoms): 6,589 to 9,668 s each on 4 vCPUs (AMD EPYC).", "r²SCAN+rVV10 relaxation in VASP, 6 runs (98 to 99 atoms): 128 to 440 s each on 16 vCPUs (AMD EPYC, Intel Xeon).", "r²SCAN response to a field in VASP, 4 runs (98 to 99 atoms): 348 to 1,127 s each on 16 vCPUs (AMD EPYC).", "r²SCAN+rVV10 force constants in VASP, 4 runs (98 to 99 atoms): 327 to 666 s each on 16 vCPUs (AMD EPYC, Intel Xeon).", "r²SCAN+rVV10 elastic constants in VASP, 6 runs (98 to 99 atoms): 443 to 924 s each on 16 vCPUs (AMD EPYC, Intel Xeon).", "HSE06 levels in VASP, 4 runs (98 to 99 atoms): 74 to 84 s each on 16 vCPUs (AMD EPYC, Intel Xeon).", "r²SCAN optical spectrum in VASP, 4 runs (98 to 99 atoms): 362 to 617 s each on 16 vCPUs (AMD EPYC, Intel Xeon)."]}